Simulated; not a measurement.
{"formula": "Cd5(PO4)3Cl", "space_group": "P6_3/m", "property": "band gap", "method": {"name": "HSE06, without phonons or spin–orbit coupling, but for the values that name the coupling", "program": "dft", "known_error": "In our tests on 31 oxides and halides of Zn, Cd, Ga, In, Ge, Sn or Sb, HSE06's gap was nearly always narrower than the measured one, by 0.55 eV on average."}, "structure": {"cell": {"a": 9.753, "c": 6.493}, "sites": [["Cd", "4f", "1/3", "2/3", 0.0049], ["Cd", "6h", 0.2745, 0.024, 0.25], ["P", "6h", 0.4053, 0.3783, 0.25], ["O", "6h", 0.149, 0.6441, 0.25], ["O", "6h", 0.5429, 0.1334, 0.25], ["O", "12i", 0.0765, 0.3459, 0.5597], ["Cl", "2a", 0, 0, 0.25]], "relaxed_in": "r²SCAN", "starting_structure": "a measured one from the Crystallography Open Database"}, "values": {"band_gap_eV": 3.96, "gap_type": "direct", "valence_top_at": "Γ", "conduction_bottom_at": "Γ", "least_direct_gap_eV": 3.96, "band_gap_with_spin_orbit_eV": 3.96}, "ground_state": {"method": "r²SCAN", "program": "dft", "energy_above_hull_meV_per_atom": 0, "band_gap_eV": 3.0, "magnetic_order": "none"}, "notes_on_the_results": {"notes": ["Spin–orbit coupling doesn't change the gap in r²SCAN on this structure, and so is taken not to change HSE06's."]}, "run_times": {"this_property": ["HSE06 single point with band energies (42 atoms, 36 k-points, bands at 2 k-points): 62 s on 32 vCPUs (AMD EPYC).", "r²SCAN+SOC single point with band energies (42 atoms, 36 k-points, with a search for the band edges over many further k-points): 41 s on 16 vCPUs (AMD EPYC).", "Together these used 44 vCPU-minutes.", "Of these, the runs added for a study of the band edges with spin–orbit coupling (methods run: r²SCAN+SOC) used 11 vCPU-minutes.", "A calculation may also rest on runs that weren't added for it."]}}